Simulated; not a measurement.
{"formula": "TiSnO3", "space_group": "P2_1/m", "property": "point defect", "of": {"defect": "interstitial O"}, "method": {"name": "r²SCAN+rVV10 supercell at one k-point, searched from several starting structures in PBEsol, corrected for its size, and set against HSE06's band edges", "program": "VASP 6.6.1, with our DFT code for the band edges and the permittivity, and pydefect 0.10.1 for the correction"}, "notes": ["Charges from 0 to −2 were calculated, in a supercell of 60 atoms whose images lie 9.6 Å apart. There, at one mean-value k-point, away from Γ, VASP relaxed nine defect structures with PBEsol, and then, with r²SCAN+rVV10, the best at each charge that the defect held. A relaxation stops, often at its first step in the second functional, once it is predicted to gain under 4 meV more in the first or 8 meV in the second, and that gain is counted. One that runs out of steps may have up to 50 meV left. The size correction (after Kumagai and Oba) uses a static permittivity of 11 to 38 by axis.", "Only its likeliest places were calculated, so a lower one may have been missed. Only the nearest neighbours are listed, so longer bonds may be left out. In such a compound of Ti, HSE06's gap may be too wide as well as too narrow, and the levels' depths err with it. The edges' error also passes into the formation energies of charged states, and of those with a shallow or localised carrier.", "The remaining notes are on the crystal's structure and ground state.", "The gap in r²SCAN+rVV10 is typically 20 to 30% too narrow, by our tests."], "caution": "Some of these results are doubtful; see the notes after them.", "values": {"host_band_gap_eV": 3.09, "stable_charges": null, "transition_levels": [{"charges": "0/-2", "above_valence_band_eV": 1.68, "below_conduction_band_eV": 1.41}], "formation_energy_with_fermi_level_at_valence_band_top_eV": {"0": 1.29, "-2": 4.65}, "formation_energy_with_fermi_level_in_mid_gap_eV": 1.29, "growth_for_these_energies": {"favours_the_defect": "most", "chemical_potentials_from_elements_at_0_K_eV": {"O": -2.93}, "in_equilibrium_with": ["the phases into which the crystal would decompose, in its place", "elemental Sn", "solid SnO₂ from the Materials Project"]}}, "structure": {"cell": {"a": 6.151, "b": 3.658, "c": 6.702, "beta": 111.4}, "sites": [["Ti", "2e", 0.0178, 0.25, 0.1936], ["Sn", "2e", 0.4196, 0.25, 0.7225], ["O", "2e", 0.0532, 0.25, 0.902], ["O", "2e", 0.3091, 0.25, 0.3865], ["O", "2e", 0.8059, 0.25, 0.3269]], "relaxed_in": "r²SCAN+rVV10", "starting_structure": "a calculated one from the Alexandria database"}, "ground_state": {"method": "r²SCAN+rVV10", "program": "our DFT code", "energy_above_hull_meV_per_atom": 68, "magnetic_order": "none"}, "notes_on_the_results": {"notes": ["Aligned by the mean electrostatic potential, HSE06's valence-band top lies 0.28 eV below r²SCAN+rVV10's, and its conduction-band bottom 0.60 eV above r²SCAN+rVV10's, whose gap is 2.20 eV with the supercell's settings. These values leave out spin–orbit coupling, which hardly changes the ground state's gap. Unless it is said below, a deep level stays put while those edges move, so its depth changes by that edge's shift.", "The level (0/−2) takes more than one electron at once (negative U), and there the charge −1 lies 0.45 eV higher with its hole self-trapped (and its self-interaction taken out).", "At a charge of −2, it has 2 Ti at 1.92 to 2.03 Å and 1 Sn at 2.24 Å, and one O atom has moved 1.1 Å away from it. At a charge of 0, it has 1 Sn at 1.93 Å and 1 Ti at 2.08 Å.", "These energies put the crystal 68 meV per atom above its competing phases of other formulas, so it is taken as level with them, which narrows the chemical potentials' range or fixes them. From its element at 0 K, whatever else that would form, it costs 2.93 eV less.", "The following capture's numbers are only for information, and aren't settled, since one of its two states is never stable. At a charge of −1 the defect can capture an electron from the conduction-band bottom, which frees 1.86 eV. The atoms then move, by 3.0 amu^½ Å in mass-weighted distance, and give 0.89 eV to phonons, so the emission peaks at 0.97 eV. Of that relaxation, 0.27 eV is the correction for the cell's size, mostly for the ions' polarisation beyond it. The motion and its forces are only those within the cell. By the forces that set off that motion, the phonons' mean energy is 53 meV, and so the Huang–Rhys factor is 17. That makes the band 0.51 eV wide at half its height in the cold, and 0.58 eV at 300 K. The two states' parabolas cross 0.27 eV up, which is the classical barrier to capture without light. Any error in HSE06's gap passes into these energies. This capture is at the level (−1/−2), 1.23 eV above the valence-band top and 1.86 eV below the conduction-band bottom. That isn't among the levels above, since the state at a charge of −1 misses being stable by 0.45 eV where it comes nearest. In that state the hole traps itself. 36% of its orbital is on one Sn, with 11% on one O nearby. The Sn's 4 bonds to O, of 2.23 to 2.44 Å, shorten by between 0.11 and 0.17 Å. The Sn moves 0.20 Å relative to those neighbours.", "No run was made at a positive charge, since the search stops where PBEsol shows no level of the defect's own for more holes, so such a state isn't ruled out.", "A separate search, for the crystal's doping limits, found this defect lower, with a formation energy at the valence-band top of 7.37 eV at a charge of −3. So which charges are stable isn't settled, nor is any level or energy that this undercuts.", "These numbers aren't settled, and are only for information. The charges that came out stable are 0 and −2.", "With the Fermi level at the valence-band top, the formation energy is 3.43 eV at a charge of −1. By these runs that charge is never stable.", "O₂ is taken as no richer than at 1000 K and 1 bar, and all else is at 0 K. With the Fermi level less than 0.76 eV below the conduction-band bottom its energy is below zero, so it would form until it had pushed the Fermi level back. No growth is in equilibrium with so unstable a crystal. Its own atoms' chemical potentials are on average 0.07 eV higher than those that are used, and one element's may be many times that, which would shift the formation energies, but not the levels.", "The remaining notes are on the crystal's structure and ground state.", "Another structure of this formula, one from the Materials Project in space group R-3, lies 41 meV per atom below the crystal."], "on_the_method": {"known_error": "This sort of defect wasn't checked systematically, but donors' levels deeper than 0.1 eV were 0.4 eV from measured ones on average, and anion vacancies' 0.6 eV; formation energies were 0.5 eV off for Schottky and Frenkel pairs, nearly all in halides, and a like calculation of neutral oxygen vacancies was 0.8 eV off."}}, "run_times": {"this_property": ["Our DFT code, r²SCAN single point, 2 runs (10 atoms): 5 s (80 k-points) and 7 s (270 k-points) on 4 vCPUs (AMD EPYC).", "Our DFT code, r²SCAN single point with band energies, 2 runs (10 atoms, 80 k-points): 5 s (bands at 19 k-points) and 9 s (bands at 138 k-points) on 4 vCPUs (AMD EPYC).", "Our DFT code, HSE06 single point with band energies (10 atoms, 80 k-points, bands at 5 k-points): 61 s on 16 vCPUs (AMD EPYC).", "Our DFT code, r²SCAN single point with band energies (10 atoms, 128 k-points, bands at 4 k-points): 8 s on 4 vCPUs (AMD EPYC).", "Our DFT code, r²SCAN DFPT Γ-point phonons, permittivity and Born charges with their ground state (10 atoms, 96 k-points, further k-points of its own for the field's response): 33 s on 16 vCPUs (Intel Xeon).", "pydefect, finite-size charge corrections, 13 runs: 2 to 5 s each on 4 vCPUs (AMD EPYC), summing to 34 s.", "Its runs, timed or not, include those on the perfect crystal, and any on an element, but not those behind its hull of competing phases."]}}